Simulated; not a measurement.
{"formula": "ZrSiTe4", "space_group": "Cmc2_1", "property": "infrared spectrum", "method": {"name": "r²SCAN+rVV10, from the harmonic vibrations at Γ and the Born charges, with the response to a field in r²SCAN", "program": "our DFT code", "known_error": "In our tests of r²SCAN on 200 measured infrared and Raman lines of 41 crystals, half of the frequencies were within 1.6% and nine in ten within 7%, soft ones worst, but no intensity was compared with a measurement."}, "notes": ["By symmetry, the optical modes are 6A2, seen in Raman spectra alone; and 11A1 + 5B1 + 11B2, seen in both Raman and infrared spectra.", "Only a few kinds of bond are examined in naming a mode's motion, so it may also stretch others.", "The lines are at their harmonic, transverse frequencies. Stability away from Γ wasn't calculated. Intensities are areas, averaged over directions and for a mole of the formula as it's written. A relative one has the largest as 100, and is null where symmetry forbids the line. Brackets give the direction of the field that is absorbed. Only the main shares of the kinetic energy are given.", "The values leave out spin–orbit coupling.", "The remaining notes are on the crystal's structure and ground state.", "Without spin–orbit coupling, a narrow gap in r²SCAN+rVV10 of a compound of Sb, Te, Hg or Tl can be too wide as well as too narrow."], "structure": {"cell": {"a": 3.977, "b": 16.096, "c": 10.984}, "sites": [["Zr", "4a", 0, 0.1546, 0], ["Si", "4a", 0, 0.2691, 0.1919], ["Te", "4a", 0, 0.1258, 0.7218], ["Te", "4a", 0, 0.2194, 0.4183], ["Te", "4a", 0, 0.3986, 0.6863], ["Te", "4a", 0, 0.4807, 0.4676]], "relaxed_in": "r²SCAN+rVV10", "starting_structure": "a calculated one from the Alexandria database"}, "values": {"infrared_active_lines": 27, "strongest_line_cm-1": 259, "its_intensity_km_per_mol": 330, "total_intensity_km_per_mol": 964, "highest_polar_longitudinal_frequency_cm-1": 351, "lines": [{"frequency_cm-1": 44, "symmetry": "A2", "relative_intensity": null, "raman_active": true, "kinetic_energy": "Te 85%"}, {"frequency_cm-1": 50, "symmetry": "A1 (∥ c)", "relative_intensity": 2, "raman_active": true, "kinetic_energy": "Te 89%"}, {"frequency_cm-1": 58, "symmetry": "A2", "relative_intensity": null, "raman_active": true, "kinetic_energy": "Te 93%"}, {"frequency_cm-1": 58, "symmetry": "A1 (∥ c)", "relative_intensity": 0, "raman_active": true, "kinetic_energy": "Te 88%"}, {"frequency_cm-1": 59, "symmetry": "B2 (∥ b)", "relative_intensity": 0, "raman_active": true, "kinetic_energy": "Te 99%"}, {"frequency_cm-1": 68, "symmetry": "B1 (∥ a)", "relative_intensity": 4, "raman_active": true, "kinetic_energy": "Te 99%"}, {"frequency_cm-1": 78, "symmetry": "A2", "relative_intensity": null, "raman_active": true, "kinetic_energy": "Te 96%"}, {"frequency_cm-1": 79, "symmetry": "B2 (∥ b)", "relative_intensity": 2, "raman_active": true, "kinetic_energy": "Te 86%"}, {"frequency_cm-1": 83, "symmetry": "B1 (∥ a)", "relative_intensity": 0, "raman_active": true, "kinetic_energy": "Te 92%"}, {"frequency_cm-1": 88, "symmetry": "B2 (∥ b)", "relative_intensity": 0, "raman_active": true, "kinetic_energy": "Te 90%"}, {"frequency_cm-1": 88, "symmetry": "A1 (∥ c)", "relative_intensity": 0, "raman_active": true, "kinetic_energy": "Te 90%"}, {"frequency_cm-1": 90, "symmetry": "B1 (∥ a)", "relative_intensity": 6, "raman_active": true, "kinetic_energy": "Te 97%"}, {"frequency_cm-1": 92, "symmetry": "A2", "relative_intensity": null, "raman_active": true, "kinetic_energy": "Te 96%"}, {"frequency_cm-1": 95, "symmetry": "A1 (∥ c)", "relative_intensity": 0, "raman_active": true, "kinetic_energy": "Te 97%"}, {"frequency_cm-1": 104, "symmetry": "B2 (∥ b)", "relative_intensity": 1, "raman_active": true, "kinetic_energy": "Te 98%"}, {"frequency_cm-1": 111, "symmetry": "A1 (∥ c)", "relative_intensity": 0, "raman_active": true, "kinetic_energy": "Te 97%"}, {"frequency_cm-1": 118, "symmetry": "B2 (∥ b)", "relative_intensity": 0, "raman_active": true, "kinetic_energy": "Te 98%"}, {"frequency_cm-1": 120, "symmetry": "B2 (∥ b)", "relative_intensity": 0, "raman_active": true, "kinetic_energy": "Te 93%"}, {"frequency_cm-1": 123, "symmetry": "A1 (∥ c)", "relative_intensity": 2, "raman_active": true, "kinetic_energy": "Te 98%"}, {"frequency_cm-1": 176, "symmetry": "B1 (∥ a)", "relative_intensity": 57, "raman_active": true, "kinetic_energy": "Zr 83%, Te 17%"}, {"frequency_cm-1": 176, "symmetry": "A2", "relative_intensity": null, "raman_active": true, "kinetic_energy": "Zr 84%, Te 15%"}, {"frequency_cm-1": 179, "symmetry": "A1 (∥ c)", "relative_intensity": 0, "raman_active": true, "kinetic_energy": "Te 69%, Zr 31%", "motion": "stretches Te–Te"}, {"frequency_cm-1": 182, "symmetry": "B2 (∥ b)", "relative_intensity": 2, "raman_active": true, "kinetic_energy": "Te 65%, Zr 35%", "motion": "stretches Te–Te"}, {"frequency_cm-1": 190, "symmetry": "A1 (∥ c)", "relative_intensity": 26, "raman_active": true, "kinetic_energy": "Zr 71%, Te 25%"}, {"frequency_cm-1": 198, "symmetry": "B2 (∥ b)", "relative_intensity": 0, "raman_active": true, "kinetic_energy": "Zr 76%, Te 20%"}, {"frequency_cm-1": 223, "symmetry": "B2 (∥ b)", "relative_intensity": 2, "raman_active": true, "kinetic_energy": "Te 54%, Zr 45%"}, {"frequency_cm-1": 225, "symmetry": "A1 (∥ c)", "relative_intensity": 14, "raman_active": true, "kinetic_energy": "Zr 51%, Te 48%"}, {"frequency_cm-1": 258, "symmetry": "A2", "relative_intensity": null, "raman_active": true, "kinetic_energy": "Si 85%", "motion": "stretches Si–Te"}, {"frequency_cm-1": 259, "symmetry": "B1 (∥ a)", "relative_intensity": 100, "raman_active": true, "kinetic_energy": "Si 86%", "motion": "stretches Si–Te"}, {"frequency_cm-1": 294, "symmetry": "A1 (∥ c)", "relative_intensity": 23, "raman_active": true, "kinetic_energy": "Si 86%", "motion": "stretches Si–Te"}, {"frequency_cm-1": 304, "symmetry": "B2 (∥ b)", "relative_intensity": 4, "raman_active": true, "kinetic_energy": "Si 87%", "motion": "stretches Si–Te"}, {"frequency_cm-1": 348, "symmetry": "B2 (∥ b)", "relative_intensity": 23, "raman_active": true, "kinetic_energy": "Si 87%", "motion": "stretches Si–Te"}, {"frequency_cm-1": 348, "symmetry": "A1 (∥ c)", "relative_intensity": 20, "raman_active": true, "kinetic_energy": "Si 86%", "motion": "stretches Si–Te"}]}, "ground_state": {"method": "r²SCAN+rVV10", "program": "our DFT code", "energy_above_hull_meV_per_atom": 14, "magnetic_order": "none"}, "repeats": [{"of": "the infrared spectrum", "report": ["Where the record gives no value, any figure that this repeat has for it isn't a value either.", "The force constants were calculated again, by displacements in VASP with r²SCAN+rVV10, on the first calculation's structure, with no atom relaxed again. The highest mode lies at 348 cm⁻¹. The line at 259 cm⁻¹ moves to 259. The strengths weren't repeated, so the choice of the strongest line is the first calculation's. In r²SCAN+rVV10 the least direct gap is only 0.56 eV, and under 1 eV VASP's response needs more k-points than we give it time for.", "A value that rests on strengths which weren't repeated (here the strength of the strongest infrared line; the strength per volume of all the infrared lines; the share of the strongest infrared line in the strength of all) isn't checked by this."], "run_times": {"this_calculation": ["Our DFT code, r²SCAN+rVV10 finite-difference Γ-point phonons with their ground state (12 atoms, 450 k-points): 20 min on 16 vCPUs (Intel Xeon)."]}}], "notes_on_the_results": {"notes": ["The Born charges, as means over directions and each element's atoms, are 1.99 for Zr, 2.21 for Si and −1.05 for Te. A line's dipole needn't follow from the mean Born charges, since their principal values run from 0.36 to 3.64 for Zr, from 1.15 to 3.00 for Si and from −2.66 to 1.23 for Te."]}, "run_times": {"this_property": ["Our DFT code, r²SCAN+rVV10 finite-difference Γ-point phonons with their ground state (12 atoms, 120 k-points): 5.8 min on 16 vCPUs (Intel Xeon).", "Our DFT code, r²SCAN DFPT permittivity and Born charges with their ground state (12 atoms, 120 k-points, 810-point k-mesh for the density and further k-points of its own for the field's response): 4.3 min on 16 vCPUs (Intel Xeon).", "Together these used 2.7 vCPU-hours."]}}